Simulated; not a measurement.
{"formula": "Ca2SeBr2", "space_group": "P-3m1", "property": "effective masses", "method": {"name": "r²SCAN+rVV10 without spin–orbit coupling or phonons, as the bare bands' conductivity masses, averaged over each edge's carriers at 300 K", "program": "The DFT code and BoltzTraP2 26.3.1", "known_error": "In our tests against HSE06 with spin–orbit coupling, r²SCAN's mean masses were 8% off for the electrons of 12 semiconductors and 13% off for the holes of nine, which were mostly too light."}, "notes": ["A carrier's mass is the harmonic mean over directions.", "The distance to the next band is the least at one k-point, among the states within 0.1 eV of the edge.", "Spin–orbit coupling splits a degenerate valence top, and can make the holes' density-of-states mass lighter.", "The remaining notes are on the crystal's structure and ground state.", "The gap in r²SCAN+rVV10 is typically 20 to 30% too narrow, by our tests."], "structure": {"cell": {"a": 4.202, "c": 9.659}, "sites": [["Ca", "2d", "1/3", "2/3", 0.1768], ["Se", "1a", 0, 0, 0], ["Br", "2d", "1/3", "2/3", 0.6618]], "relaxed_in": "r²SCAN+rVV10", "starting_structure": "a calculated one from the Alexandria database"}, "values": {"electron_mass_mₑ": 0.63, "electron_masses_by_direction_mₑ": {"in the ab plane": 0.52, "along c": 1.1}, "electron_density_of_states_mass_mₑ": 1.6, "effective_density_of_conduction_states_at_300_K_per_cm3": 4.9e+19, "conduction_bottom_at": "M", "distance_to_the_next_conduction_band_eV": 1.59, "hole_mass_mₑ": 1.5, "hole_masses_by_direction_mₑ": {"in the ab plane": 1.0, "along c": 24}, "hole_density_of_states_mass_mₑ": 3.2, "effective_density_of_valence_states_at_300_K_per_cm3": 1.4e+20, "valence_top_at": "Γ", "distance_to_the_next_valence_band_eV": 0.0}, "ground_state": {"method": "r²SCAN+rVV10", "program": "dft", "energy_above_hull_meV_per_atom": 2, "magnetic_order": "none"}, "notes_on_the_results": {"notes": ["Two bands meet at the valence top, to within 5 meV.", "The remaining notes are on the crystal's structure and ground state.", "The crystal's relaxation began in space group C2/m with 5 atoms in the primitive cell, and ended within 0.03 Å of the higher symmetry of space group P-3m1."]}, "run_times": {"this_property": ["r²SCAN+rVV10 single point with band energies (5 atoms, 64 k-points, bands at 107 k-points): 13 s on 4 vCPUs (Intel Xeon).", "r²SCAN+rVV10 single point with band energies, 4 runs (5 atoms, 64 k-points): from 6 s (bands at 262 k-points) to 11 s (bands at 320 k-points) on 16 vCPUs (Intel Xeon), summing to 35 s.", "BoltzTraP2, band interpolation and Boltzmann transport (5 atoms, 4 bands, 627 irreducible k-points): 9 s on 4 vCPUs (AMD EPYC).", "Together these used 11 vCPU-minutes."]}}